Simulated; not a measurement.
{"formula": "Yb5Si3", "space_group": "P6_3/mcm", "property": "Bader charges", "method": {"name": "r²SCAN, with Bader's analysis of the density", "program": "our DFT code", "known_error": "In our tests on over 100 crystals, our DFT code's and VASP's mean charges of an element differed by 0.01 e in the median, and by about 0.3 e at most, in perchlorates, where our DFT code's match a calculation with all the electrons."}, "notes": ["A Bader charge is not an oxidation state: in a salt it's usually smaller, and in an alloy it also counts how the atoms share the space.", "Our own script averages the atoms' charges, and gives any maximum of the density on a bond between two like atoms of a non-metal or metalloid to those atoms.", "The values leave out spin–orbit coupling.", "The remaining notes are on the crystal's structure and ground state.", "A real form can lie above another if it is made at high pressure or temperature. DFT can also misrank two forms, as r²SCAN puts rutile above anatase, and hcp Co above bcc.", "r²SCAN binds trivalent Yb too weakly, by about 0.6 eV for each Yb atom beyond its usual error, and divalent YbCl₂ by 0.4, in our tests against measurement. It also puts Yb's filled 4f levels too high, which narrows the gap of a compound of divalent Yb or closes it."], "caution": "Some of these results are doubtful; see the notes after them.", "values": {"mean_charges_e": null}, "structure": {"cell": {"a": 8.499, "c": 6.45}, "sites": [["Yb", "4d", "1/3", "2/3", 0], ["Yb", "6g", 0.2737, 0, 0.25], ["Si", "6g", 0.6213, 0, 0.25]], "relaxed_in": "r²SCAN", "starting_structure": "a calculated one from the Materials Project"}, "ground_state": {"method": "r²SCAN", "program": "our DFT code", "energy_above_hull_meV_per_atom": 54, "magnetic_order": "ferrimagnetic", "kind_of_order_is_decided_in_this_method": false}, "notes_on_the_results": {"notes": ["A run for this analysis departs from the ground state's: a moment differs by 0.69 μB. So one of the two isn't converged, or they are in different states. For that reason its figures, which follow, don't count as the crystal's values.", "Bader charges, in e, as each element's mean: Yb +1.31 and Si −2.19.", "The atoms' regions have mean volumes, in Å³, of: Yb 18.7 and Si 36.1.", "The remaining notes are on the crystal's structure and ground state.", "The crystal lies 54 meV per atom above another structure of this formula, one built by analogy with a form of Ca₅Si₃, in space group I4/mcm.", "The magnetic order is undecided, since the lowest states are too close to rank with confidence. DFT often gives a metal weak moments that the real one lacks, so this one's may not be real.", "Spin–orbit coupling takes the ground state's density of states at the Fermi level from 2.70 to 4.82 per eV per atom. So large a change may come from a sharp peak, and is then unreliable.", "Spin–orbit coupling takes the ground state's largest spin moment from 0.33 to 0.21 μB."]}, "run_times": {"this_property": ["Our DFT code, r²SCAN single point with Bader charges, with its SCF unconverged (16 atoms, 288 k-points, spin-polarised): 11 min on 16 vCPUs (AMD EPYC).", "Our DFT code, r²SCAN single point with Bader charges (16 atoms, 288 k-points, spin-polarised): 19 min on 32 vCPUs (AMD EPYC).", "Together these used 13 vCPU-hours."]}}